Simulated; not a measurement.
{"formula": "Mg2In3CrS8", "space_group": "R-3m", "property": "band gap and magnetic moments under pressure", "method": {"name": "r²SCAN, from cells of slightly less and more volume with the shape and atoms relaxed, at 0 K", "program": "dft", "known_error": "In our tests of r²SCAN on nine mostly stiff crystals without moments, the gap's dE/d ln V was on average 1.0 eV from the measured one and its dE/dP 7 meV per GPa, though a soft crystal's error per GPa can be many times that, and those tests say nothing of a magnet's slopes."}, "notes": ["The remaining notes are on the crystal's structure and ground state.", "r²SCAN can choose the wrong magnetic order, or give one to a crystal that really has none."], "caution": "Some of these results are doubtful; see the notes after them.", "structure": {"cell": {"a": 7.549, "c": 18.365}, "sites": [["Mg", "6c", 0, 0, 0.3749], ["In", "9d", 0.5, 0, 0.5], ["Cr", "3a", 0, 0, 0], ["S", "6c", 0, 0, 0.2427], ["S", "18h", 0.1518, 0.8482, 0.08]], "relaxed_in": "r²SCAN", "starting_structure": "a calculated one from the Materials Project"}, "values": {"gap_slope_with_pressure_meV_per_GPa": 17.1, "gap_slope_with_log_volume_eV": -1.28, "least_direct_gap_slope_with_log_volume_eV": -0.92, "log_moment_slope_with_log_volume": 0.34, "hydrostatic_bulk_modulus_GPa": 75.2}, "ground_state": {"method": "r²SCAN", "program": "dft", "energy_above_hull_meV_per_atom": 18, "band_gap_eV": 1.89, "magnetic_order": "antiferromagnetic"}, "notes_on_the_results": {"notes": ["With 2% less and more volume (steps of 0.02 in ln V), and the shape and atoms relaxed, in the same magnetic order, the pressure changes by +1.57 and −1.44 GPa, which is a bulk modulus of 75.2 GPa. Each 1% of volume changes a by 0.33% and c by 0.34%.", "The r²SCAN gap changes by +25 meV when squeezed and by −26 meV when stretched, so dE/d ln V is −1.28 eV and dE/dP is 17.1 meV per GPa.", "The least direct gap changes by +18 meV when squeezed and by −19 meV when stretched, so its dE/d ln V is −0.92 eV and its dE/dP is 12.3 meV per GPa.", "The integral of the spin density's size, which is 0.26 μB per atom, changes by −0.68% when squeezed and by +0.70% when stretched, so d ln m/d ln V is 0.34.", "A slope of under 1 eV in the volume is within the method's error, so even its sign is unsure.", "The remaining notes are on the crystal's structure and ground state.", "Without a U, the gap in r²SCAN of a compound with moments on an open d shell can be several times too narrow."]}, "run_times": {"this_property": ["r²SCAN relaxation in a fixed cell, 5 runs (28 atoms, 64 k-points, spin-polarised): from 18 s (1 step) to 38 s (4 steps) on 16 vCPUs (AMD EPYC), summing to 2.1 min.", "r²SCAN single point with band energies, 3 runs (28 atoms, 64 k-points, bands at 8 k-points, spin-polarised): 13 to 15 s each on 16 vCPUs (AMD EPYC), summing to 42 s.", "Together these used 45 vCPU-minutes."]}}